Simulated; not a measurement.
{"formula": "Co5Ge3", "space_group": "Cmcm", "property": "altermagnetism and spin splitting", "method": {"name": "r²SCAN", "program": "dft", "known_error": "Its classing of a given order agreed with a second analysis for all 137 antiferromagnets in our tests, so it is as sure as the calculated order and structure."}, "notes": ["These values belong to the calculated collinear order, which may well not be the real one, and another order would have others.", "The remaining notes are on the crystal's structure and ground state.", "r²SCAN puts the magnetic metals Cr, Fe and Co too low in energy beside many of their compounds, so one that has been made can seem unstable, most of all where that element is among its competing phases.", "r²SCAN can give a metal moments that are too large, or that the real one lacks, and can choose the wrong order."], "caution": "The crystal's structure or ground state is in some doubt; see the notes after the results.", "structure": {"cell": {"a": 11.733, "b": 7.017, "c": 4.784}, "sites": [["Co", "4c", 0, 0.2279, 0.25], ["Co", "8e", 0.1705, 0, 0], ["Co", "8g", 0.123, 0.6218, 0.25], ["Ge", "4c", 0, 0.8862, 0.25], ["Ge", "8g", 0.19, 0.3054, 0.25]], "relaxed_in": "r²SCAN", "starting_structure": "a guess, made by putting other elements into another crystal's structure, and relaxing or resizing it with learned potentials"}, "values": {"is_altermagnet": false, "largest_spin_moment_within_a_sphere_μB": 1.44, "best_other_order_less_best_altermagnet_meV_per_magnetic_atom": -70}, "ground_state": {"method": "r²SCAN", "program": "dft", "energy_above_hull_meV_per_atom": 127, "magnetic_order": "antiferromagnetic", "kind_of_order_is_decided_in_this_method": false}, "notes_on_the_results": {"notes": ["In the calculated order, spins are parallel out to 2.39 Å, and opposed in all of the Co2–Co3 pairs at 2.83 Å and in none of the Co3–Co3 pairs at 2.89 Å. An element's sites are numbered as they come in the structure. The real crystal's pattern can be another.", "It isn't an altermagnet, since a translation takes one spin's atoms to the other's, which makes the two spins' bands the same at every k-point. Of the orders that were searched, the best altermagnet lies 70 meV per Co higher. That compares the best order of each sort on the structure and k-points of the search's rougher runs, and so leaves out what each gains by relaxing.", "The remaining notes are on the crystal's structure and ground state.", "The crystal's relaxation began in space group P6_3/mcm with 16 atoms in the primitive cell, and didn't keep that symmetry.", "Another structure of this formula, one built by analogy with a form of Ni₅Ge₃, in space group C2/c, lies 49 meV per atom below the crystal.", "The magnetic order is undecided, since the lowest states are too close to rank with confidence.", "Against the structure on which the magnetic orders were first compared, the lowest one's relaxation strains the crystal by up to 2.2% and shifts atoms by up to 0.12 Å."]}}